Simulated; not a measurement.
{"formula": "Nb2Pd3Se8", "space_group": "Pbam", "property": "point defect", "of": {"defect": "Ti on Nb's site"}, "method": {"name": "r²SCAN supercell at one k-point, searched from several starting structures in PBEsol, corrected for its size, and set against HSE06's band edges", "program": "VASP 6.6.1, with our DFT code for the band edges and the permittivity, and pydefect 0.10.1 for the correction", "known_error": "Twenty-four acceptors' levels were 0.26 eV from measured ones on average, and mostly too deep; formation energies were 0.5 eV off for Schottky and Frenkel pairs, nearly all in halides, and a like calculation of neutral oxygen vacancies was 0.8 eV off."}, "notes": ["Charges from +1 to −1 were calculated, in a supercell of 78 atoms whose images lie 10.8 Å apart. There, at one mean-value k-point, away from Γ, VASP relaxed eight defect structures with PBEsol, and then, with r²SCAN, the best at each charge that the defect held. A relaxation stops, often at its first step in the second functional, once it is predicted to gain under 4 meV more in the first or 8 meV in the second, and that gain is counted. One that runs out of steps may have up to 50 meV left. The size correction (after Kumagai and Oba) uses a static permittivity of 12.9 to 19.2 by axis.", "Where Ti has a partly filled d or f shell, its levels are less sure, since r²SCAN misplaces such a shell. This method has missed carriers that trap themselves on low-spin Co in its oxides, so it may miss one on Pd here, and a level near a band edge may in truth be deeper."], "caution": "Some of these results are doubtful; see the notes after them.", "values": {"host_band_gap_eV": 1.01, "stable_charges": [0, -1], "transition_levels": [{"charges": "0/-1", "above_valence_band_eV": 0.09, "below_conduction_band_eV": 0.91, "kind": "probably a shallow acceptor"}], "formation_energy_with_fermi_level_at_valence_band_top_eV": {"0": 0.7, "-1": 0.8}, "formation_energy_with_fermi_level_in_mid_gap_eV": 0.3, "growth_for_these_energies": {"favours_the_defect": "most", "chemical_potentials_from_elements_at_0_K_eV": {"Ti": -3.5, "Nb": -3.06}, "in_equilibrium_with": ["solid PdSe from the Materials Project", "solid PdSe₂ from the Materials Project", "solid TiSe₂ from the Materials Project"]}, "unpaired_electrons": {"0": 1, "-1": 0}}, "structure": {"cell": {"a": 11.029, "b": 15.384, "c": 3.592}, "sites": [["Pd", "2a", 0, 0, 0], ["Pd", "4g", 0.1398, 0.2776, 0], ["Nb", "4h", 0.2, 0.8776, 0.5], ["Se", "4g", 0.0316, 0.8427, 0], ["Se", "4g", 0.2227, 0.0011, 0], ["Se", "4h", 0.0672, 0.3756, 0.5], ["Se", "4h", 0.2341, 0.7131, 0.5]], "relaxed_in": "r²SCAN", "starting_structure": "a calculated one from the Materials Project"}, "ground_state": {"method": "r²SCAN", "program": "our DFT code", "energy_above_hull_meV_per_atom": 0, "magnetic_order": "none"}, "notes_on_the_results": {"notes": ["Aligned by the mean electrostatic potential, HSE06's valence-band top lies 0.25 eV below r²SCAN's, and its conduction-band bottom 0.05 eV above r²SCAN's, whose gap is 0.70 eV with the supercell's settings. Unless it is said below, a deep level stays put while those edges move, so its depth changes by that edge's shift.", "At a charge of 0 the hole has a wide orbital made of the band's own states, so that hole's energy is counted from the valence-band top, and moves with it from r²SCAN to HSE06.", "At a charge of −1, it has 6 Se at 2.52 to 2.62 Å and 2 Pd at 2.95 Å, where Nb had 6 Se at 2.56 to 2.64 Å and 2 Pd at 2.95 Å. At a charge of 0, with one unpaired electron, it has 6 Se at 2.55 to 2.62 Å and 2 Pd at 2.97 Å, where Nb had 6 Se at 2.56 to 2.64 Å and 2 Pd at 2.95 Å.", "With the Fermi level less than 0.21 eV below the conduction-band bottom its energy is below zero, so it would form until it had pushed the Fermi level back.", "The level (0/−1) is probably shallow, since nearly all of its depth is the correction for the cell's size. Only the nearest neighbours are listed, so longer bonds may be left out.", "The remaining notes are on the crystal's structure and ground state.", "At its size, the gap in r²SCAN is typically 20 to 40% too narrow, by our tests, and can be under half the real one."]}, "run_times": {"this_property": ["Our DFT code, r²SCAN single point (26 atoms, 20 k-points): 37 s on 4 vCPUs (Intel Xeon).", "Our DFT code, HSE06 single point with band energies (26 atoms, 24 k-points, bands at 4 k-points): 7.4 min on 32 vCPUs (Intel Xeon).", "Our DFT code, HSE06 single point (26 atoms, 24 k-points): 7.0 min on 32 vCPUs (Intel Xeon).", "Our DFT code, r²SCAN single point with band energies (26 atoms, 32 k-points, bands at 4 k-points): 84 s on 4 vCPUs (Intel Xeon).", "Our DFT code, r²SCAN DFPT Γ-point phonons, permittivity and Born charges with their ground state (26 atoms, 72 k-points, further k-points of its own for the field's response): 11 min on 16 vCPUs (Intel Xeon).", "pydefect, finite-size charge corrections, 8 runs: 2 s each on 4 vCPUs (AMD EPYC), summing to 16 s.", "Its runs, timed or not, include those on the perfect crystal, and any on an element, but not those behind its hull of competing phases."]}}